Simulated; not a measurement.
{"material": "amorphous C₄₈Si₃₉N₁₃ at 2.506 g/cm³", "family": "covalent amorphous films", "design": {"base": "C", "second": "Si", "second_percent": 39, "third": "N", "third_percent": 13, "fourth": null, "fourth_percent": 0, "packing": 90}, "nominal_atomic_percent": {"C": 48.0, "N": 13.0, "Si": 39.0}, "method": "One cell of this glass, which learned potentials quenched from the melt and DFT then relaxed. One cell's values scatter about the glass's. Springs hindered gas molecules from forming while it was hot, and where there is Si they also hinder any O from bonding to C or H. The density is an input. So fast a quench leaves far more dangling bonds than a real film has, and the composition may really crystallise or unmix. VASP then calculated the cells in r²SCAN+rVV10 at one k-point, without spin. A learned potential proposes how the ions follow a strain or a field, and directions in which it slides are pinned. That can leave one cell's modulus a fifth too high. The moduli are Voigt's averages, an upper bound. Neighbours are counted within 0.4 Å of the sum of their covalent radii but not across four-membered rings, and their means are over the atoms other than hydrogen. The mean bond length averages each kind of bond's median, and leaves out bonds to hydrogen. The formation energy is from the elements' crystals and molecules, with no correction. The electrons' responses are plain r²SCAN's. The spectrum is of independent electrons on a finer mesh, with the empty bands raised by HSE06's shift. The index is at 633 nm, from ε∞ in a finite field, with that spectrum's dispersion.", "check_against_measurements": {"summary": "Against measurements on deposited films, at their measured densities, this method's mean error, and its root-mean-square error in a change, were: Young's modulus 15% high and 31% (9 cases, and 4 with no value); index 31% high and 76% (10 cases, and 7 with no value); dielectric constant κ 4% low and 23% (13 cases, and 1 with no value). Over amorphous materials of all sorts, they were 1% high and 2% for 50 bond lengths, and 1% high and 13% for 53 coordination numbers. The index did no better than predicting no change. No formation energy or thermal conductivity was compared.", "properties": {"Young's modulus": {"bar": "missed, with an error in a change of 31%, against a bar of 22% and 143% for predicting no change", "least_change_taken_as_resolved": "37%"}, "dielectric constant κ": {"bar": "missed, with an error in a change of 23%, against a bar of 15% and 40% for predicting no change", "least_change_taken_as_resolved": "27%"}, "mean bond length": {"bar": "missed, with an error in a change of 2.7% among films, against a bar of 2% and 22% for predicting no change", "least_change_taken_as_resolved": "4%"}, "mean coordination number": {"bar": "missed, with an error in a change of 13% (15% among films), against a bar of 10% and 69% for predicting no change", "least_change_taken_as_resolved": "17%"}}, "failed": {"refractive index": "an error in a change of 76%, against a bar of 3.5% and 18% for predicting no change"}}, "atoms_in_the_cell": {"C": 47, "N": 12, "Si": 38}, "density_g_per_cm3": 2.506, "youngs_modulus_gpa": 211.668, "mean_coordination": 3.505, "mean_bond_length_angstrom": 1.815, "formation_energy_ev_per_atom": 0.15, "pressure_gpa": -6.139, "bulk_modulus_gpa": 129.676, "shear_modulus_gpa": 86.187, "hse06_gap_between_levels_at_gamma_ev": 0.377, "failures": ["It gave no response to a field. Its gap in r²SCAN is under 0.25 eV, which is too narrow for a finite field."], "structure_from_the_learned_potential": {"cubic_cell_side_angstrom": 10.605, "positions_angstrom": {"C": [[10.419, 1.731, 8.21], [2.496, 4.477, 8.861], [4.517, 5.226, 0.791], [2.045, 5.258, 9.762], [4.235, 4.628, 2.078], [5.244, 6.921, 8.43], [5.205, 3.781, 2.663], [0.113, 4.533, 6.818], [0.602, 4.881, 2.487], [2.689, 10.363, 1.405], [2.018, 9.54, 4.14], [4.771, 0.773, 0.1], [9.863, 6.403, 0.151], [4.642, 9.372, 6.171], [4.893, 4.443, 8.508], [9.79, 0.972, 5.387], [1.357, 6.91, 7.211], [3.163, 8.034, 9.56], [2.148, 7.287, 1.495], [9.896, 2.049, 1.111], [0.644, 8.957, 10.07], [4.089, 5.347, 6.48], [6.414, 1.192, 7.899], [7.216, 4.357, 6.455], [3.169, 1.359, 5.819], [7.848, 7.614, 2.188], [9.853, 3.993, 9.585], [9.205, 6.177, 4.458], [0.481, 5.861, 7.501], [5.634, 9.061, 1.984], [6.582, 5.9, 4.438], [8.207, 4.456, 1.843], [7.811, 3.303, 7.129], [2.077, 6.289, 4.315], [4.308, 7.628, 9.009], [3.815, 8.432, 6.063], [2.906, 2.088, 6.962], [1.435, 10.137, 7.361], [1.318, 1.989, 3.47], [0.277, 4.1, 5.514], [7.075, 2.193, 7.477], [10.012, 9.409, 0.082], [10.583, 8.005, 2.731], [5.267, 3.199, 4.077], [2.345, 2.877, 3.507], [6.628, 8.351, 2.127], [4.813, 5.609, 7.776]], "N": [[4.638, 0.823, 3.23], [7.74, 0.497, 10.437], [7.734, 8.28, 9.725], [8.666, 8.969, 5.03], [8.834, 10.428, 2.681], [8.996, 9.819, 7.808], [7.166, 1.792, 2.342], [1.805, 1.749, 9.846], [6.913, 0.513, 4.89], [6.469, 3.056, 10.567], [7.233, 5.563, 9.777], [7.84, 7.169, 7.139]], "Si": [[0.015, 2.277, 10.064], [3.045, 0.994, 0.113], [2.205, 8.821, 0.429], [8.076, 8.825, 6.67], [3.816, 2.027, 4.165], [5.771, 4.574, 10.101], [6.732, 3.303, 1.675], [1.771, 7.897, 3.356], [5.694, 4.612, 5.294], [2.451, 4.73, 3.049], [3.473, 3.793, 7.477], [0.189, 5.558, 9.37], [7.101, 6.988, 8.756], [8.585, 0.003, 4.435], [8.641, 4.967, 0.065], [8.562, 9.827, 9.533], [6.286, 10.365, 6.375], [3.14, 6.336, 0.277], [0.405, 6.538, 1.61], [8.756, 7.811, 0.468], [0.315, 5.485, 4.29], [10.158, 0.318, 7.066], [10.269, 9.726, 1.979], [7.863, 5.977, 5.775], [2.483, 10.144, 5.758], [6.167, 1.492, 3.7], [6.286, 1.379, 9.955], [9.087, 7.861, 3.76], [2.84, 6.707, 5.959], [1.424, 8.525, 8.391], [1.653, 1.284, 8.147], [1.522, 0.136, 2.858], [9.641, 3.369, 7.853], [9.881, 3.464, 2.321], [10.384, 2.488, 4.57], [7.778, 5.852, 3.086], [8.428, 1.006, 1.448], [4.547, 10.492, 1.762]]}}, "structure_relaxed_by_dft": {"cubic_cell_side_angstrom": 10.605, "positions_angstrom": {"C": [[10.419, 1.74, 8.202], [2.495, 4.52, 8.825], [4.517, 5.245, 0.794], [2.036, 5.284, 9.735], [4.242, 4.652, 2.09], [5.248, 6.938, 8.414], [5.222, 3.809, 2.666], [0.125, 4.562, 6.824], [0.605, 4.881, 2.488], [2.687, 10.375, 1.403], [2.049, 9.491, 4.16], [4.771, 0.774, 0.075], [9.854, 6.413, 0.15], [4.686, 9.402, 6.232], [4.871, 4.445, 8.514], [9.788, 0.964, 5.386], [1.329, 6.97, 7.213], [3.169, 8.018, 9.586], [2.139, 7.287, 1.514], [9.901, 2.021, 1.108], [0.652, 8.983, 10.079], [4.075, 5.404, 6.49], [6.417, 1.182, 7.87], [7.177, 4.379, 6.474], [3.164, 1.359, 5.798], [7.831, 7.601, 2.213], [9.831, 3.994, 9.586], [9.196, 6.157, 4.461], [0.455, 5.899, 7.475], [5.616, 9.023, 1.927], [6.585, 5.845, 4.439], [8.22, 4.452, 1.845], [7.832, 3.294, 7.11], [2.065, 6.274, 4.331], [4.3, 7.602, 9.031], [3.834, 8.483, 6.082], [2.9, 2.088, 6.938], [1.436, 10.148, 7.366], [1.345, 1.984, 3.538], [0.268, 4.093, 5.518], [7.109, 2.189, 7.446], [10.035, 9.413, 0.091], [10.567, 8.004, 2.735], [5.262, 3.189, 4.075], [2.399, 2.857, 3.419], [6.606, 8.315, 2.125], [4.772, 5.619, 7.795]], "N": [[4.667, 0.774, 3.22], [7.75, 0.487, 10.428], [7.74, 8.276, 9.734], [8.677, 8.953, 5.038], [8.814, 10.408, 2.685], [9.018, 9.795, 7.813], [7.168, 1.788, 2.34], [1.805, 1.772, 9.841], [6.921, 0.495, 4.894], [6.472, 3.051, 10.556], [7.227, 5.562, 9.769], [7.85, 7.165, 7.145]], "Si": [[0.005, 2.285, 10.061], [3.049, 1.033, 0.123], [2.201, 8.823, 0.472], [8.086, 8.821, 6.671], [3.813, 1.992, 4.106], [5.771, 4.572, 10.096], [6.751, 3.307, 1.676], [1.745, 7.877, 3.378], [5.639, 4.599, 5.301], [2.463, 4.72, 3.067], [3.475, 3.807, 7.446], [0.155, 5.572, 9.35], [7.109, 6.992, 8.761], [8.589, 10.599, 4.434], [8.643, 4.965, 0.068], [8.563, 9.82, 9.528], [6.313, 10.4, 6.407], [3.151, 6.353, 0.296], [0.391, 6.533, 1.615], [8.741, 7.808, 0.493], [0.314, 5.47, 4.285], [10.16, 0.32, 7.063], [10.275, 9.732, 2.01], [7.857, 5.984, 5.784], [2.46, 10.147, 5.763], [6.177, 1.484, 3.703], [6.301, 1.383, 9.935], [9.076, 7.851, 3.765], [2.805, 6.739, 5.961], [1.428, 8.557, 8.385], [1.646, 1.304, 8.145], [1.545, 0.124, 2.9], [9.641, 3.371, 7.839], [9.867, 3.453, 2.308], [10.379, 2.488, 4.56], [7.804, 5.812, 3.082], [8.434, 1.0, 1.447], [4.559, 10.475, 1.732]]}}, "run_times": ["melt and quenches on learned NEPs in LAMMPS, and an anneal on PET-MAD-S 1.6, 6 runs (97 to 103 atoms): 4,354 to 4,769 s each on 4 vCPUs (AMD EPYC).", "r²SCAN+rVV10 relaxation in VASP, 6 runs (97 to 103 atoms): 324 to 557 s each on 16 vCPUs (AMD EPYC).", "a step, with no result, 4 runs: 40 to 82 s each on 16 vCPUs (AMD EPYC, Intel Xeon).", "r²SCAN+rVV10 elastic constants in VASP, 6 runs (97 to 103 atoms): 621 to 1,167 s each on 16 vCPUs (AMD EPYC).", "HSE06 levels in VASP, 4 runs (97 to 103 atoms): 71 to 502 s each on 16 vCPUs (AMD EPYC).", "r²SCAN optical spectrum in VASP, 4 runs (97 to 103 atoms): 554 to 605 s each on 16 vCPUs (AMD EPYC)."]}